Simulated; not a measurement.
{"formula": "Ba3Au8Zn3", "space_group": "C2/m", "property": "Bader charges", "method": {"name": "r²SCAN, with Bader's analysis of the density", "program": "our DFT code", "known_error": "In our tests on over 100 crystals, our DFT code's and VASP's mean charges of an element differed by 0.01 e in the median, and by about 0.3 e at most, in perchlorates, where our DFT code's match a calculation with all the electrons."}, "notes": ["Sites are numbered by element in the order of the structure's list, and are given only where an element's atoms differ by 0.05 e or more.", "A Bader charge is not an oxidation state: in a salt it's usually smaller, and in an alloy it also counts how the atoms share the space.", "Our own script averages the atoms' charges, and gives any maximum of the density on a bond between two like atoms of a non-metal or metalloid to those atoms.", "Electrons between the atoms, as in an electride, count as an atom's unless the density has a maximum there.", "The values leave out spin–orbit coupling."], "values": {"mean_charges_e": {"Ba": 1.35, "Au": -0.67, "Zn": 0.42}, "charges_of_unlike_sites_e": {"Au1": -0.66, "Au2": -0.76, "Au3": -0.74, "Au4": -0.49, "Zn1": 0.49, "Zn2": 0.39}, "mean_basin_volumes_Å3": {"Ba": 24.6, "Au": 25.9, "Zn": 15.1}}, "structure": {"cell": {"a": 17.271, "b": 4.603, "c": 9.506, "beta": 120.33}, "sites": [["Ba", "2a", 0, 0, 0], ["Ba", "4i", 0.2951, 0, 0.333], ["Au", "4i", 0.1065, 0, 0.3864], ["Au", "4i", 0.1383, 0, 0.8468], ["Au", "4i", 0.3602, 0, 0.7578], ["Au", "4i", 0.4819, 0, 0.3006], ["Zn", "2c", 0, 0, 0.5], ["Zn", "4i", 0.3216, 0, 0.9924]], "relaxed_in": "r²SCAN", "starting_structure": "a calculated one from the Alexandria database"}, "ground_state": {"method": "r²SCAN", "program": "our DFT code", "energy_above_hull_meV_per_atom": 65, "magnetic_order": "none"}, "run_times": {"this_property": ["Our DFT code, r²SCAN single point with Bader charges (14 atoms, 288 k-points): 42 s on 16 vCPUs (Intel Xeon)."]}}